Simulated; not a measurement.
{"material": "amorphous C₆₃H₂₂Si₈N₇ at 1.987 g/cm³", "family": "covalent amorphous films", "design": {"base": "C", "second": "H", "second_percent": 22, "third": "N", "third_percent": 7, "fourth": "Si", "fourth_percent": 8, "packing": 69}, "nominal_atomic_percent": {"C": 63.0, "H": 22.0, "N": 7.0, "Si": 8.0}, "method": "Learned potentials (NEPs) cooled 6 melts of about 117 atoms (starting temperature 3900 to 4000 K) at 8.8 to 140 K/ps, at the design's density. Of several coolings of each, the amorphous one of lowest energy was annealed by the learned potential PET-MAD. The amorphous ones were 5 from NEP89. r²SCAN+rVV10 then relaxed each glass's atoms at 0 K. Springs hindered gas molecules from forming while it was hot, and where there is Si they also hinder any O from bonding to C or H. The density is an input. So fast a quench leaves far more dangling bonds than a real film has, and the composition may really crystallise or unmix. VASP then calculated the cells in r²SCAN+rVV10 at one k-point, without spin. A learned potential proposes how the ions follow a strain or a field, and directions in which it slides are pinned. That can leave one cell's modulus a fifth too high. The moduli are Voigt's averages, an upper bound. Neighbours are counted within 0.4 Å of the sum of their covalent radii but not across four-membered rings, and their means are over the atoms other than hydrogen. The mean bond length averages each kind of bond's median, and leaves out bonds to hydrogen. The formation energy is from the elements' crystals and molecules, with no correction. The electrons' responses are plain r²SCAN's. The spectrum is of independent electrons on a finer mesh, with the empty bands raised by HSE06's shift. The index is at 633 nm, from ε∞ in a finite field, with that spectrum's dispersion.", "check_against_measurements": {"summary": "Against measurements on deposited films, at their measured densities, this method's mean error, and its root-mean-square error in a change, were: Young's modulus 15% high and 31% (9 cases, and 4 with no value); index 31% high and 76% (10 cases, and 7 with no value); dielectric constant κ 4% low and 23% (13 cases, and 1 with no value). Over amorphous materials of all sorts, they were 1% high and 2% for 50 bond lengths, and 1% high and 13% for 53 coordination numbers. The index did no better than predicting no change. No formation energy or thermal conductivity was compared.", "properties": {"Young's modulus": {"bar": "missed, with an error in a change of 31%, against a bar of 22% and 143% for predicting no change", "least_change_taken_as_resolved": "37%"}, "dielectric constant κ": {"bar": "missed, with an error in a change of 23%, against a bar of 15% and 40% for predicting no change", "least_change_taken_as_resolved": "27%"}, "mean bond length": {"bar": "missed, with an error in a change of 2.7% among films, against a bar of 2% and 22% for predicting no change", "least_change_taken_as_resolved": "4%"}, "mean coordination number": {"bar": "missed, with an error in a change of 13% (15% among films), against a bar of 10% and 69% for predicting no change", "least_change_taken_as_resolved": "17%"}}, "failed": {"refractive index": "an error in a change of 76%, against a bar of 3.5% and 18% for predicting no change"}}, "caution": "Some of these results are doubtful; see the notes after them.", "density_g_per_cm3": {"mean": 1.987, "standard_error": 0.0, "cells": 5}, "youngs_modulus_gpa": {"mean": 134.186, "standard_error": 4.653, "cells": 5}, "mean_coordination": {"mean": 3.179, "standard_error": 0.011, "cells": 5}, "mean_bond_length_angstrom": {"mean": 1.532, "standard_error": 0.004, "cells": 5}, "formation_energy_ev_per_atom": {"mean": 0.174, "standard_error": 0.01, "cells": 5}, "pressure_gpa": {"mean": 0.817, "standard_error": 1.088, "cells": 5}, "neighbours": {"C": {"C": {"number": 2.58, "median_distance_angstrom": 1.432}, "H": {"number": 0.322, "median_distance_angstrom": 1.089}, "N": {"number": 0.022, "median_distance_angstrom": 1.366}, "Si": {"number": 0.209, "median_distance_angstrom": 1.887}}, "H": {"C": {"number": 0.922, "median_distance_angstrom": 1.089}, "N": {"number": 0.047, "median_distance_angstrom": 1.016}, "Si": {"number": 0.031, "median_distance_angstrom": 1.482}}, "N": {"C": {"number": 0.195, "median_distance_angstrom": 1.366}, "H": {"number": 0.146, "median_distance_angstrom": 1.016}, "Si": {"number": 2.439, "median_distance_angstrom": 1.738}}, "Si": {"C": {"number": 1.638, "median_distance_angstrom": 1.887}, "H": {"number": 0.085, "median_distance_angstrom": 1.482}, "N": {"number": 2.128, "median_distance_angstrom": 1.738}, "Si": {"number": 0.043, "median_distance_angstrom": 2.354}}}, "notes_on_the_results": {"remarks": ["1 of the 6 melts ended with crystallites or stacked layers, and is left out.", "Cell 2 gave no response to a field. Its gap in r²SCAN is under 0.25 eV, which is too narrow for a finite field.", "Cell 3 gave no response to a field. Its gap in r²SCAN is under 0.25 eV, which is too narrow for a finite field.", "Cell 4 gave no response to a field. Its gap in r²SCAN is under 0.25 eV, which is too narrow for a finite field.", "HSE06's highest filled and lowest empty levels at Γ, which may be a defect's, lie 0.48, 0.20, 0.39 eV apart in the cells. It puts the six levels on each side of the gap 0.51 eV further apart, on average, than r²SCAN does."]}, "run_times": ["melt and quenches on learned NEPs in LAMMPS, and an anneal on PET-MAD-S 1.6, 6 runs (116 to 118 atoms): 4,502 to 6,259 s each on 4 vCPUs (AMD EPYC).", "r²SCAN+rVV10 relaxation in VASP, 5 runs (116 to 118 atoms): 386 to 597 s each on 16 vCPUs (AMD EPYC, Intel Xeon).", "a step, with no result, 3 runs: 72 to 107 s each on 16 vCPUs (AMD EPYC).", "r²SCAN+rVV10 elastic constants in VASP, 5 runs (116 to 118 atoms): 695 to 1,794 s each on 16 vCPUs (AMD EPYC).", "HSE06 levels in VASP, 3 runs (116 to 118 atoms): 133 to 664 s each on 16 vCPUs (AMD EPYC).", "r²SCAN optical spectrum in VASP, 3 runs (116 to 118 atoms): 218 to 487 s each on 16 vCPUs (AMD EPYC)."]}